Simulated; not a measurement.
{"formula": "AgCuSb2Se4", "space_group": "C2", "property": "Mössbauer parameters", "of": {"nucleus": "121Sb"}, "method": {"name": "r²SCAN+rVV10", "program": "dft", "known_error": "These runs use's own PAW data, which differ from the ground state's."}, "notes": ["The parameters are for atoms at rest. Velocities are for the γ ray of 37.13 keV. The coupling is eQVzz, for the ground level's tabulated quadrupole moment Q of −543 mb (Stone, IAEA, INDC(NDS)-0833, 2021).", "Spin–orbit coupling is left out, which can move the gradients at and beside Sb. In our tests it moved some heavy elements' by next to nothing, and Bi's in Bi₂Se₃ by over half.", "The remaining notes are on the crystal's structure and ground state.", "r²SCAN+rVV10 puts Cu's and Ag's filled d levels too high, so such a compound's gap is typically 0.6 to 1.1 eV too narrow, and can close."], "values": {"sites": {"Sb": {"isomer_shift_mm_per_s": -6.42, "quadrupole_coupling_mm_per_s": 5.71, "Vzz_1e21_V_per_m2": -13.0, "asymmetry": 0.62, "Vzz_axis": "at 35° to its shortest bond (to Se)"}}}, "structure": {"cell": {"a": 13.141, "b": 4.528, "c": 6.884, "beta": 106.73}, "sites": [["Ag", "2a", 0, 0, 0], ["Cu", "2b", 0, 0.4859, 0.5], ["Sb", "4c", 0.2495, 0.867, 0.7446], ["Se", "4c", 0.1197, 0.7559, 0.3542], ["Se", "4c", 0.119, 0.2735, 0.8095]], "relaxed_in": "r²SCAN+rVV10", "starting_structure": "a calculated one from the Alexandria database"}, "ground_state": {"method": "r²SCAN+rVV10", "program": "dft", "energy_above_hull_meV_per_atom": 45, "magnetic_order": "none"}, "notes_on_the_results": {"notes": ["By Löwdin's projections in the DFT code, Sb's valence shell holds 1.91 s and 2.51 p electrons, of which the p orbital along the axis of Vzz holds 0.90 electrons, and the two across it 0.80 each on average. These counts move charge from anions to cations, so they compare only between sites with like neighbours, and to about 0.03 electron. In our tests an imbalance of under 0.2 electron followed the gradient poorly. In a few test crystals an s electron was worth about −19 mm/s of shift, and a p electron +1.", "The isomer shift is against InSb, from the density at the nucleus by a straight line that is fitted to the measured shifts of 16 sites. How well it ranks similar crystals hasn't been tested."]}, "run_times": {"this_property": ["r²SCAN+rVV10 single point with electric field gradients (8 atoms, 2,304 k-points): 1.9 min on 16 vCPUs (Intel Xeon).", "r²SCAN+rVV10 single point with electric field gradients on a coarser k-mesh as a check (8 atoms, 1,024 k-points): 2.4 min on 4 vCPUs (Intel Xeon).", "r²SCAN+rVV10 single point (8 atoms, 225 k-points): 98 s on 4 vCPUs (AMD EPYC).", "Together these used 46 vCPU-minutes."]}}